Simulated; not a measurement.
{"formula": "NaTl2PuF6", "space_group": "C2/m", "property": "magnetic ground state among collinear orders", "method": {"name": "r²SCAN", "program": "dft", "known_error": "On compounds of Ce, Yb and the actinides in our tests, it told rightly whether a magnet has a net moment or is an antiferromagnet in 29 of 41, and gave moments to 30 of 43 that have no magnetic order."}, "notes": ["The moments are spins alone, and a site's is that within a sphere whose radius is about 0.4 of its atom's shortest bond.", "The values with spin–orbit coupling rest on a further run, with no atom moved and the spins started along c. All the others leave it out. A small change in an actinide's spin doesn't show that the coupling matters little.", "A partly filled 5f shell has several states in r²SCAN, and a calculation can end in one that is up to 0.1 eV per atom above the lowest, with another gap and another ranking of the magnetic orders.", "The moments on plutonium are the spins alone, without the orbital moment, which opposes the spin and is usually as large or larger. The real moments on plutonium, and their order, may be quite different, or they may vanish. With five 5f electrons plutonium's real moment is about 1 μB at most, and with six it is zero, so a larger spin here doesn't mean a larger real moment.", "r²SCAN puts the filled 5f levels of plutonium too high and the empty ones too low, so the real gap may be much wider than r²SCAN's, as it was by 1.5 to 2 eV in our tests of three dioxides.", "With spin–orbit coupling a gap in r²SCAN is usually too narrow, so it needn't be nearer the real one than the gap without."], "caution": "Some of these results are doubtful; see the notes after them.", "values": {"magnetic_order": "ferromagnetic", "kind_of_order_is_decided_in_this_method": false, "net_moment_μB_per_formula_unit": 5.0, "magnetisation_T": 0.32, "site_moments_μB": {"Pu": 4.34}, "with_spin_orbit": {"sizes_of_spin_moments_μB": {"Pu": 4.18}, "net_spin_moment_μB_per_formula_unit": 4.86}, "without_it_on_the_same_k_points": {"sizes_of_spin_moments_μB": {"Pu": 4.34}, "net_spin_moment_μB_per_formula_unit": 5.0}, "list_of_orders": [{"order": "parallel spins", "energy_meV_per_magnetic_atom": 0}, {"order": "spins opposed in 2/3 of the Pu–Pu pairs at 6.19 Å and 2/3 at 6.49 Å", "energy_meV_per_magnetic_atom": 0.1}, {"order": "spins opposed in 2/3 of the Pu–Pu pairs at 6.19 Å and 1/3 at 6.49 Å", "energy_meV_per_magnetic_atom": 0.2}, {"order": "spins opposed in none of the Pu–Pu pairs at 6.19 Å and all at 6.49 Å", "energy_meV_per_magnetic_atom": 0.3}]}, "structure": {"cell": {"a": 10.726, "b": 6.183, "c": 6.491, "beta": 123.37}, "sites": [["Na", "2a", 0, 0, 0], ["Tl", "4i", 0.2623, 0, 0.7875], ["Pu", "2d", 0, 0.5, 0.5], ["F", "4i", 0.2488, 0, 0.3076], ["F", "8j", 0.0526, 0.2584, 0.807]], "relaxed_in": "r²SCAN", "starting_structure": "a calculated one from the Alexandria database"}, "ground_state": {"method": "r²SCAN", "program": "dft", "energy_above_hull_meV_per_atom": 58}, "notes_on_the_results": {"notes": ["By their coarse meshes of k-points, the list's energies can be several meV off.", "The lowest orders that were compared lie within 1 meV per magnetic atom of each other, so in this method the crystal would order only below about 10 K, if at all, unless other pairs of spins couple more strongly.", "The magnetic order is undecided, since the lowest states are too close to rank with confidence. One of them has opposed spins and no net moment, and the values are for another.", "This is the lowest state found from six collinear starts. The list's distances and energies, per Pu, are from rougher runs with fewer k-points, on the structure relaxed from parallel spins. With the full k-points, and relaxed only where that promised a gain, the best other state lies 0.1 meV per Pu higher. The gap depends on the order: in r²SCAN and on the same k-points, another state, with opposed spins and no net moment, has a gap that is 0.10 eV wider."]}}